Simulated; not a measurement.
{"formula": "Sn2Ta2O7", "space_group": "Fd-3m", "property": "relaxed structure and formation energy", "method": {"name": "r²SCAN", "program": "dft", "known_error": "On oxides and halides in our tests, it missed measured formation enthalpies by 0.07 eV per atom and volumes by 1% on average. Its competing phases and elements may have used any of our builds. Put on one zero, their energies agreed within 0.13 meV per atom in nine of ten, but about one magnetic run in fifty ended in another state."}, "notes": ["A learned potential took the relaxation's first steps, and DFT finished it. No distortion of lower symmetry was looked for, except any that an order of spins or orbitals brings, so the crystal may be unstable against one.", "The values with spin–orbit coupling rest on a further run, with no atom moved. All the others leave it out.", "The hull is built from a list of measured and predicted phases of these elements, in the same method. Most of those were relaxed by a learned potential and then loosely by DFT, which in a few left the potential's cell as it was.", "In our tests the cohesive energies of 22 transition metals missed by 0.4 eV per atom on average, and a compound carries its elements' errors in proportion.", "A label such as O1 counts that element's sites, in the structure's order.", "The formation energy is relative to grey Sn, bcc Ta and O₂ molecules.", "Our list of phases has no other structure of this formula, so none was compared.", "The gap in r²SCAN is typically 20 to 30% too narrow, by our tests."], "values": {"formation_energy_eV_per_atom": -2.362, "energy_above_hull_meV_per_atom": 137, "cohesive_energy_eV_per_atom": 6.21, "band_gap_eV": 1.65, "gap_is_direct": false, "least_direct_gap_eV": 1.8, "density_g_per_cm3": 7.87, "volume_Å3_per_atom": 13.65, "magnetic_order": "none", "formation_energy_with_spin_orbit_eV_per_atom": -2.353, "band_gap_with_spin_orbit_eV": 1.6, "least_direct_gap_with_spin_orbit_eV": 1.63, "dimensions_of_bonding": 3, "is_polar": false, "nearest_neighbours_Å": {"Ta–O": 1.99, "Sn–O": 2.3}, "neighbours": {"Sn": "8 O (2 at 2.30 and 6 at 2.74 Å, the nearest two 180° apart)", "Ta": "6 O at 1.99 Å [TaO₆ octahedron]", "O1": "4 Sn at 2.30 Å", "O2": "2 Ta at 1.99 Å (141° apart) and 2 Sn at 2.74 Å"}, "shortest_distances_of_other_pairs_Å": {"Sn–Sn": 3.76, "Sn–Ta": 3.76, "Ta–Ta": 3.76}, "lowest_mixture_of_other_formulas": [{"formula": "SnTa2O6", "space_group": "C2/c", "share_of_atoms": 0.818, "formation_energy_eV_per_atom": -2.743, "structure_is_from": "the Materials Project"}, {"formula": "SnO2", "space_group": "P4_2/mnm", "share_of_atoms": 0.136, "formation_energy_eV_per_atom": -1.869, "structure_is_from": "the Materials Project"}, {"formula": "Sn", "share_of_atoms": 0.045}], "energy_above_that_mixture_meV_per_atom": 137}, "measured": ["Measured: density 8.33 g/cm³ (sukulaite, synthetic).", "Measured: volume 13.08 Å³/atom (diffraction).", "Measured: volume 13.04 Å³/atom (diffraction)."], "structure": {"origin_choice": 2, "cell": {"a": 10.629}, "sites": [["Sn", "16c", 0, 0, 0], ["Ta", "16d", 0.5, 0.5, 0.5], ["O", "8a", 0.125, 0.125, 0.125], ["O", "48f", 0.4377, 0.125, 0.125]], "relaxed_in": "r²SCAN", "before_relaxation": {"source": "a calculated one from the Materials Project", "space_group": "Fd-3m", "origin_choice": 2, "cell": {"a": 10.729}, "sites": [["Sn", "16c", 0, 0, 0], ["Ta", "16d", 0.5, 0.5, 0.5], ["O", "8a", 0.125, 0.125, 0.125], ["O", "48f", 0.438, 0.125, 0.125]]}}, "notes_on_the_results": {"notes": ["Through its 8 O, Sn shares edges with 6 Sn and 6 Ta. Through its 6 O, Ta shares edges with 6 Sn, and corners with 6 Ta (Ta–O–Ta 141°).", "The relaxed crystal is itself among the listed phases, one from the Materials Project, and the Materials Project or the COD lists a sample in its space group.", "No moments survive from a start with parallel spins.", "The band gap is indirect, from L to Γ. The least direct gap lies at L."]}, "run_times": {"relaxation_and_ground_state": ["r²SCAN single point, 3 runs (22 atoms): from 5 s (3×3×3 k-mesh) to 8 s (5×5×5 k-mesh) on 4 vCPUs (AMD EPYC), summing to 21 s.", "r²SCAN relaxation (22 atoms, 3×3×3 k-mesh, 4 steps): 7 s on 4 vCPUs (AMD EPYC).", "r²SCAN single point with band energies, 2 runs (22 atoms, 3×3×3 k-mesh): 6 s (bands at 8 k-points) and 9 s (bands at 21 k-points) on 4 vCPUs (AMD EPYC).", "r²SCAN+SOC single point with band energies (22 atoms, 3×3×3 k-mesh, bands at 6 k-points): 7 s on 16 vCPUs (AMD EPYC).", "Together these used 4.7 vCPU-minutes."]}}